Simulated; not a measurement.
{"formula": "Mg6CuAu5", "space_group": "Cmmm", "property": "relaxed structure and formation energy", "method": {"name": "r²SCAN", "program": "dft", "known_error": "On alloys and other crystals with few anions or none in our tests, it missed measured formation enthalpies by 0.05 eV per atom and volumes by 1.5% on average. Its competing phases and elements may have used any of our builds. Put on one zero, their energies agreed within 0.13 meV per atom in nine of ten, but about one magnetic run in fifty ended in another state."}, "notes": ["A learned potential took the relaxation's first steps, and DFT finished it. No distortion of lower symmetry was looked for, except any that an order of spins or orbitals brings, so the crystal may be unstable against one.", "The values with spin–orbit coupling rest on a further run, with no atom moved. All the others leave it out.", "The hull is built from a list of measured and predicted phases of these elements, in the same method. Most of those were relaxed by a learned potential and then loosely by DFT, which in a few left the potential's cell as it was.", "In our tests the cohesive energies of 22 transition metals missed by 0.4 eV per atom on average, and a compound carries its elements' errors in proportion.", "The states at the Fermi level are averaged over about 0.1 eV.", "A label such as Mg1 counts that element's sites, in the structure's order.", "The formation energy is relative to hcp Mg, fcc Cu and fcc Au.", "Our list of phases has no other structure of this formula, so none was compared."], "structure": {"cell": {"a": 4.61, "b": 13.844, "c": 6.444}, "sites": [["Mg", "4k", 0, 0, 0.2507], ["Mg", "8n", 0, 0.3347, 0.2459], ["Cu", "2b", 0.5, 0, 0], ["Au", "2c", 0.5, 0, 0.5], ["Au", "4i", 0, 0.1608, 0], ["Au", "4j", 0, 0.1703, 0.5]], "relaxed_in": "r²SCAN", "before_relaxation": {"source": "a calculated one from the Alexandria database", "space_group": "Cmmm", "cell": {"a": 4.61, "b": 13.812, "c": 6.681}, "sites": [["Mg", "4k", 0, 0, 0.251], ["Mg", "8n", 0, 0.3342, 0.246], ["Cu", "2b", 0.5, 0, 0], ["Au", "2c", 0.5, 0, 0.5], ["Au", "4i", 0, 0.1602, 0], ["Au", "4j", 0, 0.1689, 0.5]]}}, "values": {"formation_energy_eV_per_atom": -0.522, "energy_above_hull_meV_per_atom": 16, "cohesive_energy_eV_per_atom": 3.13, "band_gap_eV": 0.0, "states_at_fermi_level_per_eV_per_atom": 0.26, "unenhanced_sommerfeld_coefficient_mJ_per_K2_per_mol_of_atoms": 0.62, "density_g_per_cm3": 9.64, "volume_Å3_per_atom": 17.14, "magnetic_order": "none", "formation_energy_with_spin_orbit_eV_per_atom": -0.531, "band_gap_with_spin_orbit_eV": 0.0, "states_at_fermi_level_with_spin_orbit_per_eV_per_atom": 0.27, "dimensions_of_bonding": 3, "is_polar": false, "nearest_neighbours_Å": {"Mg–Au": 2.75, "Mg–Cu": 2.78}, "neighbours": {"Mg1": "6 Au (2 at 2.75, 2 at 2.81 and 2 at 2.85 Å), 2 Cu at 2.82 Å and 6 Mg (1 at 3.21, 1 at 3.23 and 4 at 3.25 Å)", "Mg2": "1 Cu at 2.78 Å, 7 Au at 2.80 to 2.88 Å and 6 Mg at 3.17 to 3.29 Å", "Cu": "8 Mg (4 at 2.78 and 4 at 2.82 Å) and 6 Au (4 at 3.21 and 2 at 3.22 Å)", "Au1": "8 Mg at 2.81 Å, 2 Cu at 3.22 Å and 4 Au at 3.30 Å", "Au2": "8 Mg (2 at 2.75, 4 at 2.80 and 2 at 2.88 Å), 2 Cu at 3.21 Å and 2 Au at 3.22 Å", "Au3": "8 Mg (2 at 2.80, 4 at 2.83 and 2 at 2.85 Å) and 6 Au (2 at 3.19, 2 at 3.22 and 2 at 3.30 Å)"}, "lowest_mixture_of_other_formulas": [{"formula": "MgAu", "space_group": "Pm-3m", "share_of_atoms": 0.708, "formation_energy_eV_per_atom": -0.61, "structure_is_from": "the Materials Project"}, {"formula": "Mg5Au3", "space_group": "I4/mcm", "share_of_atoms": 0.167, "formation_energy_eV_per_atom": -0.542, "structure_is_from": "Alexandria"}, {"formula": "MgCu2", "space_group": "Fd-3m", "share_of_atoms": 0.125, "formation_energy_eV_per_atom": -0.126, "structure_is_from": "the Materials Project"}], "energy_above_that_mixture_meV_per_atom": 16}, "notes_on_the_results": {"notes": ["The relaxed crystal is itself among the listed phases, one from Alexandria.", "No lower state came from starting with parallel spins."]}, "run_times": {"relaxation_and_ground_state": ["The learned potential PET-MAD, first guess at the structure, which DFT may not use (12 atoms): 11 s on 4 vCPUs (Intel Xeon).", "r²SCAN single point, 5 runs (12 atoms): from 12 s (160 k-points, light settings) to 35 s (432 k-points) on 4 vCPUs, summing to 1.9 min.", "r²SCAN relaxation, 2 runs (12 atoms, 5 steps): 11 s (192 k-points) and 19 s (432 k-points) on 16 vCPUs (AMD EPYC).", "r²SCAN single point with band energies (12 atoms, 216 k-points, bands at 188 k-points): 13 s on 16 vCPUs (AMD EPYC).", "r²SCAN single point with density of states (12 atoms, 135 k-points, 1,080-point k-mesh for the density of states): 16 s on 16 vCPUs (AMD EPYC).", "r²SCAN+SOC single point with density of states (12 atoms, 135 k-points, 1,080-point k-mesh for the density of states): 51 s on 16 vCPUs (AMD EPYC).", "Together these used 38 vCPU-minutes."]}}